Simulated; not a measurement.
{"formula": "AuGaS2", "space_group": "Cc", "property": "point defect", "of": {"defect": "interstitial Ga"}, "method": {"name": "r²SCAN supercell at one k-point, searched from several starting structures in PBEsol, corrected for its size, and set against HSE06's band edges", "program": "VASP 6.6.1, with our DFT code for the band edges and the permittivity, and pydefect 0.10.1 for the correction"}, "notes": ["Charges from +3 to −1 were calculated, in a supercell of 48 atoms whose images lie 10.6 Å apart. There, at one mean-value k-point, away from Γ, VASP relaxed 15 defect structures with PBEsol, and then, with r²SCAN, the best at each charge that the defect held. A relaxation stops, often at its first step in the second functional, once it is predicted to gain under 4 meV more in the first or 8 meV in the second, and that gain is counted. One that runs out of steps may have up to 50 meV left. The size correction (after Kumagai and Oba) uses a static permittivity of 8.5 to 10.8 by axis.", "The remaining notes are on the crystal's structure and ground state.", "The gap in r²SCAN is typically 20 to 30% too narrow, by our tests.", "With spin–orbit coupling a gap in r²SCAN is usually too narrow, so it needn't be nearer the real one than the gap without."], "caution": "Some of these results are doubtful; see the notes after them.", "structure": {"cell": {"a": 8.648, "b": 8.611, "c": 6.265, "beta": 131.18}, "sites": [["Au", "4a", 0, 0.0125, 0], ["Ga", "4a", 0.0865, 0.3797, 0.4597], ["S", "4a", 0.1691, 0.38, 0.1793], ["S", "4a", 0.2568, 0.1706, 0.7707]], "relaxed_in": "r²SCAN", "starting_structure": "a calculated one from the Alexandria database"}, "values": {"host_band_gap_eV": 2.15, "stable_charges": [2, 1, -1], "transition_levels": [{"charges": "+2/+1", "above_valence_band_eV": 0.06, "below_conduction_band_eV": 2.09}, {"charges": "+1/-1", "above_valence_band_eV": 1.47, "below_conduction_band_eV": 0.67}], "formation_energy_with_fermi_level_at_valence_band_top_eV": {"+3": 2.09, "+2": 1.91, "+1": 1.96, "0": 3.88, "-1": 4.91}, "formation_energy_with_fermi_level_in_mid_gap_eV": 3.04, "growth_for_these_energies": {"favours_the_defect": "most", "chemical_potentials_from_elements_at_0_K_eV": {"Ga": -1.53}, "in_equilibrium_with": ["the phases into which the crystal would decompose, in its place", "elemental Au", "solid Au₂S from the Materials Project", "solid Ga₂S₃ from the Materials Project"]}, "opposite_growth": {"chemical_potentials_from_elements_at_0_K_eV": {"Ga": -1.78}, "in_equilibrium_with": ["the phases into which the crystal would decompose, in its place", "solid Au₂S from the Materials Project", "solid Ga₂S₃ from the Materials Project", "solid AuS from our own calculations"], "adds_to_formation_energy_eV": 0.25}, "unpaired_electrons": {"+2": 1, "+1": 0, "-1": 0}}, "ground_state": {"method": "r²SCAN", "program": "our DFT code", "energy_above_hull_meV_per_atom": 34, "magnetic_order": "none"}, "notes_on_the_results": {"notes": ["Aligned by the mean electrostatic potential, HSE06's valence-band top lies 0.33 eV below r²SCAN's, and its conduction-band bottom 0.09 eV above r²SCAN's, whose gap is 1.72 eV with the supercell's settings. These values leave out spin–orbit coupling, which narrows the ground state's gap by 0.15 eV. Unless it is said below, a deep level stays put while those edges move, so its depth changes by that edge's shift.", "The level (+1/−1) takes more than one electron at once (negative U), and there the charge 0 lies 0.44 eV higher.", "At a charge of +2, with one unpaired electron and 47% of the atoms' spin on one Ga and one Au, it has 3 S at 2.38 to 2.68 Å and 1 Au at 2.49 Å. At a charge of +1, it has 3 S at 2.50 to 2.77 Å and 1 Au at 2.55 Å. At a charge of −1, it has 1 S at 2.33 Å, 1 Au at 2.36 Å and 1 Ga at 2.46 Å, and one Au atom has moved 0.9 Å away from it.", "At a charge of +3 it or the atoms near it can rearrange, but the best such structure that was found misses being stable by 0.19 eV where it comes nearest: it has 4 S at 2.40 to 2.70 Å and 2 Au at 2.47 to 2.66 Å.", "These energies put the crystal 34 meV per atom above its competing phases of other formulas, so it is taken as level with them, which narrows the chemical potentials' range or fixes them. From its element at 0 K, whatever else that would form, it costs 1.53 eV less.", "That near the valence-band top, and at so high a charge, (+2/+1) may not lie in the gap at all, given the error of the correction for the cell's size. At a charge of −1, besides the usual starting structures, two of the structures began with this Ga in the void that it takes at a charge of +1, and one in another void that was used for the positive charges. At least one such run didn't settle, or rearranged the whole cell, and is left out. No such starting structure gave a lower state that holds its charge.", "The size correction reaches 2.2 eV, so the energy at a charge of +3 is less sure. The level (+2/+1) lies inside r²SCAN's own valence band, and would leave the gap if it moved with that edge to HSE06's. Each charge's spin was chosen at a k-point that splits degenerate levels, and in PBEsol unless another came close there, so a higher one may be the true one. Only its likeliest places were calculated, so a lower one may have been missed. Only the nearest neighbours are listed, so longer bonds may be left out.", "At some charges this defect may be lower with a carrier that traps itself beside it, since such a trap wasn't sought at every charge. So the values that this is likeliest to change aren't given, and the others are for the structures that were found.", "The remaining notes are on the crystal's structure and ground state.", "Learned potentials relaxed some other structures of this formula and put them higher, and DFT didn't calculate them, so one may still be lower."], "on_the_method": {"known_error": "This sort of defect wasn't checked systematically, but donors' levels deeper than 0.1 eV were 0.4 eV from measured ones on average, and anion vacancies' 0.6 eV; formation energies were 0.5 eV off for Schottky and Frenkel pairs, nearly all in halides, and a like calculation of neutral oxygen vacancies was 0.8 eV off."}}, "run_times": {"this_property": ["Our DFT code, r²SCAN single point (8 atoms, 60 k-points): 22 s on 4 vCPUs (Intel Xeon).", "Our DFT code, HSE06 single point with band energies (8 atoms, 60 k-points, bands at 4 k-points): 75 s on 16 vCPUs (Intel Xeon).", "Our DFT code, r²SCAN single point with band energies (8 atoms, 5×5×5 k-mesh, bands at 4 k-points): 6 s on 4 vCPUs (AMD EPYC).", "Our DFT code, r²SCAN DFPT Γ-point phonons, permittivity and Born charges with their ground state (8 atoms, 100 k-points, further k-points of its own for the field's response): 90 s on 16 vCPUs (Intel Xeon).", "pydefect, finite-size charge corrections, 19 runs: 2 to 3 s each on 4 vCPUs, summing to 44 s.", "Its runs, timed or not, include those on the perfect crystal, and any on an element, but not those behind its hull of competing phases."]}}